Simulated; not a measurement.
{"formula": "YScRu2", "space_group": "Fm-3m", "property": "relaxed structure and formation energy", "method": {"name": "r²SCAN", "program": "dft", "known_error": "On alloys and other crystals with few anions or none in our tests, it missed measured formation enthalpies by 0.05 eV per atom and volumes by 1.5% on average. Its competing phases and elements may have used any of our builds. Put on one zero, their energies agreed within 0.13 meV per atom in nine of ten, but about one magnetic run in fifty ended in another state."}, "notes": ["A learned potential took the relaxation's first steps, and DFT finished it. No distortion of lower symmetry was looked for, except any that an order of spins or orbitals brings, so the crystal may be unstable against one.", "The hull is built from a list of measured and predicted phases of these elements, in the same method. Most of those were relaxed by a learned potential and then loosely by DFT, which in a few left the potential's cell as it was.", "In our tests the cohesive energies of 22 transition metals missed by 0.4 eV per atom on average, and a compound carries its elements' errors in proportion.", "The states at the Fermi level are averaged over about 0.1 eV.", "The formation energy is relative to hcp Y (ferromagnetic in r²SCAN, unlike the real metal; the moments lower that metal by about 40 meV per Y atom), hcp Sc (ferromagnetic in r²SCAN, unlike the real metal; the moments lower that metal by about 40 meV per Sc atom) and hcp Ru.", "Our list of phases has no other structure of this formula, so none was compared."], "structure": {"cell": {"a": 6.584}, "sites": [["Y", "4a", 0, 0, 0], ["Sc", "4b", 0.5, 0.5, 0.5], ["Ru", "8c", 0.25, 0.25, 0.25]], "relaxed_in": "r²SCAN", "before_relaxation": {"source": "a calculated one from the Alexandria database", "space_group": "Fm-3m", "cell": {"a": 6.622}, "sites": [["Y", "4a", 0, 0, 0], ["Sc", "4b", 0.5, 0.5, 0.5], ["Ru", "8c", 0.25, 0.25, 0.25]]}}, "values": {"formation_energy_eV_per_atom": -0.398, "energy_above_hull_meV_per_atom": 44, "cohesive_energy_eV_per_atom": 5.58, "band_gap_eV": 0.0, "states_at_fermi_level_per_eV_per_atom": 0.64, "unenhanced_sommerfeld_coefficient_mJ_per_K2_per_mol_of_atoms": 1.5, "density_g_per_cm3": 7.82, "volume_Å3_per_atom": 17.84, "magnetic_order": "none", "dimensions_of_bonding": 3, "is_polar": false, "nearest_neighbours_Å": {"Sc–Ru": 2.85, "Y–Ru": 2.85}, "neighbours": {"Y": "8 Ru at 2.85 Å and 6 Sc at 3.29 Å", "Sc": "8 Ru at 2.85 Å and 6 Y at 3.29 Å", "Ru": "4 Y at 2.85 Å, 4 Sc at 2.85 Å and 6 Ru at 3.29 Å"}, "lowest_mixture_of_other_formulas": [{"formula": "ScRu", "space_group": "Pm-3m", "share_of_atoms": 0.5, "formation_energy_eV_per_atom": -0.559, "structure_is_from": "the Materials Project"}, {"formula": "Y3Ru2", "space_group": "I4/mmm", "share_of_atoms": 0.312, "formation_energy_eV_per_atom": -0.331, "structure_is_by_analogy": true}, {"formula": "YRu2", "space_group": "P6_3/mmc", "share_of_atoms": 0.188, "formation_energy_eV_per_atom": -0.314, "structure_is_from": "the Materials Project"}], "energy_above_that_mixture_meV_per_atom": 44}, "notes_on_the_results": {"notes": ["The relaxed crystal is itself among the listed phases, one built by analogy.", "No lower state came from starting with parallel or opposed spins."]}, "run_times": {"relaxation_and_ground_state": ["The learned potential PET-MAD, first guess at the structure, which DFT may not use (4 atoms): 15 s on 4 vCPUs (AMD EPYC).", "r²SCAN single point, 11 runs: from 3 s (4 atoms, 432 k-points, spin-polarised, light settings) to 19 s (8 atoms, 256 k-points, spin-polarised, light settings) on 4 vCPUs, summing to 1.7 min.", "r²SCAN relaxation, 2 runs (4 atoms, 4 steps): 10 s (8×8×8 k-mesh) and 20 s (14×14×14 k-mesh) on 4 vCPUs (Intel Xeon).", "r²SCAN single point with band energies (4 atoms, 9×9×9 k-mesh, bands at 108 k-points): 9 s on 4 vCPUs (Intel Xeon).", "Together these used 11 vCPU-minutes."]}}